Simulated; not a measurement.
{"series": "A molecule breaks one of a surface atom's bonds (the etchant: HF; the surface: amorphous SiO₂ with 4.1 OH per nm²; the site: 2; the bond: to *O (a back bond); the atom's end groups: F(OH); the atom's bonds to the solid: 2)", "what_changes": "the proton's relay", "about": "These values are gathered from the members' own records, and the series may have further members that aren't given here. A pair of members is compared in the methods that have both. The methods disagree on it if two put it in opposite orders, each by more than any stated margin, and it's otherwise too close to tell if one is within that margin. Signs are counted likewise. A percentage is null where the mean size is within the margin. Agreement between methods doesn't show that they're right.", "quantities": [{"quantity": "the barrier from the lowest earlier minimum on the surface to the saddle, in eV", "methods_and_checks": ["Plane-wave PAW DFT on slabs in the DFT code, with no zero-point terms. A learned potential proposed the structures, r²SCAN+rVV10 converged them, and any other method is a single point on those. Where 17 saddles from the same search were set against experiments, mostly for small molecules on silicon and metals, r²SCAN+rVV10's energy from the gas was off by 0.38 eV on average (70% of their mean size), and too low in 16. Against seven measured activation energies of eliminations from silanes, halodisilanes and germanes in the gas, r²SCAN+rVV10 with zero-point terms was off by 0.18 eV on average (8%), and missed our mark on the changes between like reactions (0.28 eV off, or about 100% of their mean size). On those molecules ωB97M-V (7%) and CCSD(T) (5%) met our marks. The highest step of one atom's removal didn't predict the measured activation energies of eight whole etches of Si and SiO₂, and missed our mark. Three of those, all by halogens or their atoms, had a stage for which no path to a stable product was found, and the other five were off by 0.8 eV on average (about 80%). RPBE has no dispersion term, so can put a state that dispersion binds, as it does a large adsorbed molecule, far too high. The methods' agreement is therefore also counted without it. A value “on a cluster” is a hybrid's on the slab, corrected to the named method on a cluster that is cut from it, and so isn't independent of that hybrid's."], "members": [{"member": "HF", "note": "Its own record lists a doubt.", "r²SCAN+rVV10": 0.82, "CCSD(T) on a cluster": 1.08, "HSE06-D3(BJ)": 0.98, "rev-vdW-DF2": 0.86, "RPBE": 1.05, "ωB97M-V": 0.97}, {"member": "H₂O", "note": "Its own record lists a doubt.", "r²SCAN+rVV10": 0.45, "CCSD(T) on a cluster": 0.42, "HSE06-D3(BJ)": 0.43, "rev-vdW-DF2": 0.44, "ωB97M-V": 0.39}, {"member": "NH₃", "note": "Its own record lists a doubt. It counts from an adsorbed form off the path, and 0.38 eV of it in r²SCAN+rVV10 is only the rise from there to the path's start. In its adsorbed complex a proton is shared or has passed to a base.", "r²SCAN+rVV10": 0.62, "CCSD(T) on a cluster": 0.56, "HSE06-D3(BJ)": 0.58, "rev-vdW-DF2": 0.63, "ωB97M-V": 0.56}, {"member": "none", "note": "Its own record lists a doubt.", "r²SCAN+rVV10": 1.1, "CCSD(T) on a cluster": 1.27, "HSE06-D3(BJ)": 1.19, "rev-vdW-DF2": 1.09, "RPBE": 1.18, "ωB97M-V": 1.16}]}, {"quantity": "the largest rise on the whole way from the reactants to the products, any desorption included, in eV", "methods_and_checks": ["Plane-wave PAW DFT on slabs in the DFT code, with no zero-point terms. A learned potential proposed the structures, r²SCAN+rVV10 converged them, and any other method is a single point on those. Where 17 saddles from the same search were set against experiments, mostly for small molecules on silicon and metals, r²SCAN+rVV10's energy from the gas was off by 0.38 eV on average (70% of their mean size), and too low in 16. Against seven measured activation energies of eliminations from silanes, halodisilanes and germanes in the gas, r²SCAN+rVV10 with zero-point terms was off by 0.18 eV on average (8%), and missed our mark on the changes between like reactions (0.28 eV off, or about 100% of their mean size). On those molecules ωB97M-V (7%) and CCSD(T) (5%) met our marks. The highest step of one atom's removal didn't predict the measured activation energies of eight whole etches of Si and SiO₂, and missed our mark. Three of those, all by halogens or their atoms, had a stage for which no path to a stable product was found, and the other five were off by 0.8 eV on average (about 80%). RPBE has no dispersion term, so can put a state that dispersion binds, as it does a large adsorbed molecule, far too high. The methods' agreement is therefore also counted without it. A value “on a cluster” is a hybrid's on the slab, corrected to the named method on a cluster that is cut from it, and so isn't independent of that hybrid's."], "members": [{"member": "HF", "note": "Its own record lists a doubt. It includes the relay's own desorption. In r²SCAN+rVV10 its surface after the step lies 0.38 eV above the lowest product found, so a better way to the gas may need up to that much less.", "r²SCAN+rVV10": 0.91, "CCSD(T) on a cluster": 1.08, "HSE06-D3(BJ)": 0.98, "rev-vdW-DF2": 0.87, "RPBE": 1.05, "ωB97M-V": 0.97}, {"member": "H₂O", "note": "Its own record lists a doubt. It includes the relay's own desorption. In r²SCAN+rVV10 its surface after the step lies 0.31 eV above the lowest product found, so a better way to the gas may need up to that much less.", "r²SCAN+rVV10": 0.99, "CCSD(T) on a cluster": 0.78, "HSE06-D3(BJ)": 0.89, "rev-vdW-DF2": 0.9, "ωB97M-V": 0.82}, {"member": "NH₃", "note": "Its own record lists a doubt. In its adsorbed complex a proton is shared or has passed to a base. It includes the relay's own desorption. In r²SCAN+rVV10 its surface after the step lies 0.31 eV above the lowest product found, so a better way to the gas may need up to that much less.", "r²SCAN+rVV10": 1.32, "CCSD(T) on a cluster": 1.02, "HSE06-D3(BJ)": 1.21, "rev-vdW-DF2": 1.29, "RPBE": 0.76, "ωB97M-V": 1.11}, {"member": "none", "note": "Its own record lists a doubt.", "r²SCAN+rVV10": 1.1, "CCSD(T) on a cluster": 1.27, "HSE06-D3(BJ)": 1.19, "rev-vdW-DF2": 1.09, "RPBE": 1.18, "ωB97M-V": 1.16}]}, {"quantity": "the saddle's energy from the gas, in eV", "methods_and_checks": ["Plane-wave PAW DFT on slabs in the DFT code, with no zero-point terms. A learned potential proposed the structures, r²SCAN+rVV10 converged them, and any other method is a single point on those. Where 17 saddles from the same search were set against experiments, mostly for small molecules on silicon and metals, r²SCAN+rVV10's energy from the gas was off by 0.38 eV on average (70% of their mean size), and too low in 16. Against seven measured activation energies of eliminations from silanes, halodisilanes and germanes in the gas, r²SCAN+rVV10 with zero-point terms was off by 0.18 eV on average (8%), and missed our mark on the changes between like reactions (0.28 eV off, or about 100% of their mean size). On those molecules ωB97M-V (7%) and CCSD(T) (5%) met our marks. The highest step of one atom's removal didn't predict the measured activation energies of eight whole etches of Si and SiO₂, and missed our mark. Three of those, all by halogens or their atoms, had a stage for which no path to a stable product was found, and the other five were off by 0.8 eV on average (about 80%). RPBE has no dispersion term, so can put a state that dispersion binds, as it does a large adsorbed molecule, far too high. The methods' agreement is therefore also counted without it. A value “on a cluster” is a hybrid's on the slab, corrected to the named method on a cluster that is cut from it, and so isn't independent of that hybrid's."], "members": [{"member": "HF", "note": "Its own record lists a doubt.", "r²SCAN+rVV10": -0.44, "CCSD(T) on a cluster": 0.02, "HSE06-D3(BJ)": -0.08, "rev-vdW-DF2": -0.22, "RPBE": 0.68, "ωB97M-V": -0.14}, {"member": "H₂O", "note": "Its own record lists a doubt.", "r²SCAN+rVV10": -0.96, "CCSD(T) on a cluster": -0.7, "HSE06-D3(BJ)": -0.73, "rev-vdW-DF2": -0.75, "RPBE": 0.23, "ωB97M-V": -0.82}, {"member": "NH₃", "note": "Its own record lists a doubt. In its adsorbed complex a proton is shared or has passed to a base.", "r²SCAN+rVV10": -1.12, "CCSD(T) on a cluster": -0.8, "HSE06-D3(BJ)": -0.9, "rev-vdW-DF2": -0.94, "RPBE": -0.09, "ωB97M-V": -0.93}, {"member": "none", "note": "Its own record lists a doubt.", "r²SCAN+rVV10": 0.31, "CCSD(T) on a cluster": 0.58, "HSE06-D3(BJ)": 0.53, "RPBE": 0.89, "ωB97M-V": 0.44}]}, {"quantity": "the adsorption energy, in eV", "methods_and_checks": ["Plane-wave PAW DFT on slabs in the DFT code, with no zero-point terms. A learned potential proposed the structures, r²SCAN+rVV10 converged them, and any other method is a single point on those. Where 17 saddles from the same search were set against experiments, mostly for small molecules on silicon and metals, r²SCAN+rVV10's energy from the gas was off by 0.38 eV on average (70% of their mean size), and too low in 16. Against seven measured activation energies of eliminations from silanes, halodisilanes and germanes in the gas, r²SCAN+rVV10 with zero-point terms was off by 0.18 eV on average (8%), and missed our mark on the changes between like reactions (0.28 eV off, or about 100% of their mean size). On those molecules ωB97M-V (7%) and CCSD(T) (5%) met our marks. The highest step of one atom's removal didn't predict the measured activation energies of eight whole etches of Si and SiO₂, and missed our mark. Three of those, all by halogens or their atoms, had a stage for which no path to a stable product was found, and the other five were off by 0.8 eV on average (about 80%). RPBE has no dispersion term, so can put a state that dispersion binds, as it does a large adsorbed molecule, far too high. The methods' agreement is therefore also counted without it. A value “on a cluster” is a hybrid's on the slab, corrected to the named method on a cluster that is cut from it, and so isn't independent of that hybrid's."], "members": [{"member": "HF", "note": "Its own record lists a doubt.", "r²SCAN+rVV10": -1.26, "CCSD(T) on a cluster": -1.06, "HSE06-D3(BJ)": -1.06, "rev-vdW-DF2": -1.08, "RPBE": -0.37, "ωB97M-V": -1.11}, {"member": "H₂O", "note": "Its own record lists a doubt.", "r²SCAN+rVV10": -1.37, "CCSD(T) on a cluster": -1.12, "HSE06-D3(BJ)": -1.16, "rev-vdW-DF2": -1.18, "ωB97M-V": -1.2}, {"member": "NH₃", "note": "Its own record lists a doubt. In its adsorbed complex a proton is shared or has passed to a base.", "r²SCAN+rVV10": -1.74, "CCSD(T) on a cluster": -1.36, "HSE06-D3(BJ)": -1.48, "rev-vdW-DF2": -1.57, "RPBE": -0.73, "ωB97M-V": -1.48}, {"member": "none", "note": "Its own record lists a doubt.", "r²SCAN+rVV10": -0.79, "CCSD(T) on a cluster": -0.69, "HSE06-D3(BJ)": -0.66, "rev-vdW-DF2": -0.68, "RPBE": -0.29, "ωB97M-V": -0.72}]}, {"quantity": "the reaction energy, in eV", "methods_and_checks": ["Plane-wave PAW DFT on slabs in the DFT code, with no zero-point terms. A learned potential proposed the structures, r²SCAN+rVV10 converged them, and any other method is a single point on those. Where 17 saddles from the same search were set against experiments, mostly for small molecules on silicon and metals, r²SCAN+rVV10's energy from the gas was off by 0.38 eV on average (70% of their mean size), and too low in 16. Against seven measured activation energies of eliminations from silanes, halodisilanes and germanes in the gas, r²SCAN+rVV10 with zero-point terms was off by 0.18 eV on average (8%), and missed our mark on the changes between like reactions (0.28 eV off, or about 100% of their mean size). On those molecules ωB97M-V (7%) and CCSD(T) (5%) met our marks. The highest step of one atom's removal didn't predict the measured activation energies of eight whole etches of Si and SiO₂, and missed our mark. Three of those, all by halogens or their atoms, had a stage for which no path to a stable product was found, and the other five were off by 0.8 eV on average (about 80%). RPBE has no dispersion term, so can put a state that dispersion binds, as it does a large adsorbed molecule, far too high. The methods' agreement is therefore also counted without it. A value “on a cluster” is a hybrid's on the slab, corrected to the named method on a cluster that is cut from it, and so isn't independent of that hybrid's. A relay comes back unchanged, so it can't change this energy. Any differences here only show which forms of the surface and the product each case's search found."], "members": [{"member": "HF", "note": "Its own record lists a doubt. It's to the lowest product found, which is at another bond or site than the path. The path's own is -0.35 eV in r²SCAN+rVV10.", "r²SCAN+rVV10": -0.73, "CCSD(T) on a cluster": -0.65, "HSE06-D3(BJ)": -0.62, "rev-vdW-DF2": -0.68, "RPBE": -0.55, "ωB97M-V": -0.69}, {"member": "H₂O", "note": "Its own record lists a doubt. It's to the lowest product found, which is at another bond or site than the path. The path's own is -0.42 eV in r²SCAN+rVV10.", "r²SCAN+rVV10": -0.73, "CCSD(T) on a cluster": -0.65, "HSE06-D3(BJ)": -0.62, "rev-vdW-DF2": -0.69, "RPBE": -0.55, "ωB97M-V": -0.69}, {"member": "NH₃", "note": "Its own record lists a doubt. In its adsorbed complex a proton is shared or has passed to a base. It's to the lowest product found, which is at another bond or site than the path. The path's own is -0.42 eV in r²SCAN+rVV10.", "r²SCAN+rVV10": -0.73, "CCSD(T) on a cluster": -0.66, "HSE06-D3(BJ)": -0.62, "rev-vdW-DF2": -0.68, "RPBE": -0.55, "ωB97M-V": -0.69}, {"member": "none", "note": "Its own record lists a doubt. It's to the lowest product found, which is at another bond or site than the path. The path's own is -0.42 eV in r²SCAN+rVV10.", "r²SCAN+rVV10": -0.73, "CCSD(T) on a cluster": -0.65, "HSE06-D3(BJ)": -0.62, "rev-vdW-DF2": -0.68, "RPBE": -0.55, "ωB97M-V": -0.69}], "agreement": {"margin": 0.03, "all methods but CCSD(T) on a cluster and RPBE": {"on_each_member's_sign": {"agree": 4, "disagree": 0}, "on_each_pair's_order": {"agree": 0, "disagree": 0, "too_close_to_tell": 6}}, "all methods": {"on_each_member's_sign": {"agree": 4, "disagree": 0}, "on_each_pair's_order": {"agree": 0, "disagree": 0, "too_close_to_tell": 6}}, "HSE06-D3(BJ) against r²SCAN+rVV10": {"on_each_member's_sign": {"agree": 4, "disagree": 0}, "on_each_pair's_order": {"agree": 0, "disagree": 0, "too_close_to_tell": 6}, "mean_difference": 0.11, "mean_absolute_difference_as_percent_of_the_mean_size": 15.1, "mean_absolute_difference_in_changes_between_members_as_percent_of_their_mean_size": null}, "rev-vdW-DF2 against r²SCAN+rVV10": {"on_each_member's_sign": {"agree": 4, "disagree": 0}, "on_each_pair's_order": {"agree": 0, "disagree": 0, "too_close_to_tell": 6}, "mean_difference": 0.0475, "mean_absolute_difference_as_percent_of_the_mean_size": 6.5, "mean_absolute_difference_in_changes_between_members_as_percent_of_their_mean_size": null}, "ωB97M-V against r²SCAN+rVV10": {"on_each_member's_sign": {"agree": 4, "disagree": 0}, "on_each_pair's_order": {"agree": 0, "disagree": 0, "too_close_to_tell": 6}, "mean_difference": 0.04, "mean_absolute_difference_as_percent_of_the_mean_size": 5.5, "mean_absolute_difference_in_changes_between_members_as_percent_of_their_mean_size": null}, "CCSD(T) on a cluster against r²SCAN+rVV10": {"on_each_member's_sign": {"agree": 4, "disagree": 0}, "on_each_pair's_order": {"agree": 0, "disagree": 0, "too_close_to_tell": 6}, "mean_difference": 0.0775, "mean_absolute_difference_as_percent_of_the_mean_size": 10.6, "mean_absolute_difference_in_changes_between_members_as_percent_of_their_mean_size": null}, "RPBE against r²SCAN+rVV10": {"on_each_member's_sign": {"agree": 4, "disagree": 0}, "on_each_pair's_order": {"agree": 0, "disagree": 0, "too_close_to_tell": 6}, "mean_difference": 0.18, "mean_absolute_difference_as_percent_of_the_mean_size": 24.7, "mean_absolute_difference_in_changes_between_members_as_percent_of_their_mean_size": null}}}]}